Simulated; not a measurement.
{"formula": "Ti2WSn", "space_group": "P4/mmm", "property": "Mössbauer parameters", "of": {"nucleus": "119Sn"}, "method": {"name": "r²SCAN", "program": "dft", "known_error": "In our tests its isomer shifts missed 27 measured ones by 0.12 mm/s on average, and its splittings were typically a quarter off, and too large for tin(II)."}, "notes": ["The parameters are for atoms at rest. Velocities are for the γ ray of 23.87 keV. The splitting has the sign of eQVzz, for the excited level's tabulated quadrupole moment Q of −132 mb (Stone, IAEA, INDC(NDS)-0833, 2021).", "The isomer shift is against CaSnO₃ or SnO₂, from the density at the nucleus by a straight line that is fitted to the measured shifts of 27 sites. How well it ranks similar crystals hasn't been tested.", "Spin–orbit coupling is left out, which can move the gradients at and beside W and Sn. In our tests it moved some heavy elements' by next to nothing, and Bi's in Bi₂Se₃ by over half."], "structure": {"cell": {"a": 3.356, "c": 6.117}, "sites": [["Ti", "2g", 0, 0, 0.2295], ["W", "1c", 0.5, 0.5, 0], ["Sn", "1d", 0.5, 0.5, 0.5]], "relaxed_in": "r²SCAN", "starting_structure": "a calculated one from the Alexandria database"}, "values": {"sites": {"Sn": {"isomer_shift_mm_per_s": 1.61, "quadrupole_splitting_mm_per_s": 0.52, "Vzz_1e21_V_per_m2": -6.33, "asymmetry": 0, "Vzz_axis": "along c (towards a neighbouring W)"}}}, "ground_state": {"method": "r²SCAN", "program": "dft", "energy_above_hull_meV_per_atom": 43, "magnetic_order": "none"}, "notes_on_the_results": {"notes": ["By Löwdin's projections, Sn's valence shell holds 1.35 s and 3.18 p electrons, of which the p orbital along the axis of Vzz holds 1.12 electrons, and the two across it 1.03 each on average. These counts move charge from anions to cations, so they compare only between sites with like neighbours, and to about 0.03 electron. In our tests an imbalance of under 0.2 electron followed the gradient poorly. In a few test crystals an s electron was worth about +3.6 mm/s of shift, and a p electron −0.4."]}, "run_times": {"this_property": ["r²SCAN single point with electric field gradients (4 atoms, 14,872 k-points): 14 s on 16 vCPUs (AMD EPYC).", "r²SCAN single point with electric field gradients (4 atoms, 5,776 k-points): 21 s on 4 vCPUs (AMD EPYC).", "r²SCAN single point (4 atoms, 3,072 k-points): 20 s on 4 vCPUs (AMD EPYC).", "Together these used 6.5 vCPU-minutes."]}}